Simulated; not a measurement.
{"formula": "Sc4Sb2TeSe", "space_group": "P2/m", "property": "Bader charges", "method": {"name": "r²SCAN, with Bader's analysis of the density", "program": "our DFT code", "known_error": "In our tests on over 100 crystals, our DFT code's and VASP's mean charges of an element differed by 0.01 e in the median, and by about 0.3 e at most, in perchlorates, where our DFT code's match a calculation with all the electrons."}, "notes": ["Sites are numbered by element in the order of the structure's list, and are given only where an element's atoms differ by 0.05 e or more.", "A Bader charge is not an oxidation state: in a salt it's usually smaller, and in an alloy it also counts how the atoms share the space.", "Our own script averages the atoms' charges, and gives any maximum of the density on a bond between two like atoms of a non-metal or metalloid to those atoms.", "Electrons between the atoms, as in an electride, count as an atom's unless the density has a maximum there.", "The values leave out spin–orbit coupling."], "structure": {"cell": {"a": 7.089, "b": 4.086, "c": 7.095, "beta": 109.41}, "sites": [["Sc", "2m", 0.2469, 0, 0.7384], ["Sc", "2n", 0.2537, 0.5, 0.2608], ["Sb", "1a", 0, 0, 0], ["Sb", "1f", 0, 0.5, 0.5], ["Te", "1e", 0.5, 0.5, 0], ["Se", "1g", 0.5, 0, 0.5]], "relaxed_in": "r²SCAN", "starting_structure": "a calculated one from the Alexandria database"}, "values": {"mean_charges_e": {"Sc": 1.57, "Sb": -1.68, "Te": -1.42, "Se": -1.51}, "charges_of_unlike_sites_e": {"Sb1": -1.64, "Sb2": -1.73}, "mean_basin_volumes_Å3": {"Sc": 12.2, "Sb": 37.7, "Te": 37.4, "Se": 32.3}}, "ground_state": {"method": "r²SCAN", "program": "our DFT code", "energy_above_hull_meV_per_atom": 52, "magnetic_order": "none"}, "run_times": {"this_property": ["Our DFT code, r²SCAN single point with Bader charges (8 atoms, 432 k-points): 15 s on 16 vCPUs (AMD EPYC)."]}}